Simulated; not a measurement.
{"formula": "Sc3AlC", "space_group": "Pm-3m", "property": "Seebeck coefficient against doping and temperature", "of": {"carriers": "holes"}, "method": {"name": "Boltzmann equation at a constant relaxation time, on HSE06's bands with spin–orbit coupling, as our own script fitted them to its levels and r²SCAN's", "program": "The DFT code and BoltzTraP2 26.3.1", "known_error": "In our tests on five undoped semimetals at 300 K, it had the wrong sign in two, and missed the measured coefficients by 8 to 79 μV/K, while it gave another, Fe₂VAl, a false gap of about 1 eV. In later tests with the DFT code on ScAs and WSi₂, whose bands overlap by over 1 eV, it had the right signs, and missed their small coefficients by up to 7 μV/K. Our only test on a doped crystal whose bands overlap by over 0.1 eV in r²SCAN was Cu₃SbSe₄, which is really a semiconductor, and there it missed measured coefficients by up to 370 μV/K."}, "notes": ["BoltzTraP2 interpolated the bands from 228 k-points that symmetry leaves distinct, and misses further points near the edges by about 2 meV.", "Each mass is that of one parabolic band with as many holes and the same conductivity or Seebeck coefficient. Those are of the holes alone, and count the undoped crystal's own among them.", "While one sign of carrier conducts, the coefficient depends on how the relaxation time changes with energy, and not on its length. The second set of values has scattering in proportion to the density of states, which in doped crystals missed measurements by more, nearly always falling short, and sometimes had the wrong sign. Among undoped semimetals it had the measured sign in CoSi, NbP, NbAs, TaAs and ScAs, but on r²SCAN's bands not in Fe₂VAl.", "Doping only moves the Fermi level in the static crystal's bands, which is crude at 10²¹ per cm³. Phonon drag and polarons are left out, and whether the crystal can be so doped or so heated isn't calculated."], "caution": "Some of these results are doubtful; see the notes after them.", "values": {"net_doping_per_cm3": [1e+18, 1e+19, 1e+20, 1e+21], "seebeck_coefficient_microvolt_per_K": {"300 K": [-30, -29, -19, 33], "600 K": [-34, -33, -21, 63], "900 K": [-26, -25, -13, 80]}, "seebeck_coefficient_with_scattering_by_density_of_states_microvolt_per_K": {"300 K": [13, 13, 15, -11], "600 K": [13, 13, 14, -17], "900 K": [8, 8, 7, -15]}, "conductivity_over_relaxation_time_1e18_per_ohm_m_s": {"300 K": [22, 21, 20, 38], "600 K": [24, 23, 22, 37], "900 K": [27, 27, 26, 37]}, "undoped_seebeck_coefficient_microvolt_per_K": {"300 K": -30, "600 K": -34, "900 K": -26}, "undoped_seebeck_coefficient_with_scattering_by_density_of_states_microvolt_per_K": {"300 K": 13, "600 K": 13, "900 K": 8}, "undoped_conductivity_over_relaxation_time_1e18_per_ohm_m_s": {"300 K": 22, "600 K": 24, "900 K": 27}, "undoped_carriers_of_each_sign_per_cm3": {"300 K": 1.4e+20, "600 K": 1.9e+20, "900 K": 2.6e+20}, "fermi_level_below_the_valence_band_top_eV": {"300 K": [0.18, 0.18, 0.21, 0.47], "600 K": [0.19, 0.19, 0.22, 0.45], "900 K": [0.2, 0.2, 0.23, 0.41]}, "conductivity_mass_in_electron_masses": {"300 K": [0.49, 0.49, 0.51, 0.73], "600 K": [0.53, 0.54, 0.55, 0.76], "900 K": [0.61, 0.61, 0.63, 0.82]}, "seebeck_mass_in_electron_masses": {"300 K": [0.55, 0.55, 0.56, 1.1], "600 K": [0.6, 0.6, 0.62, 1.1], "900 K": [0.74, 0.74, 0.77, 1.2]}, "highest_power_factor_over_relaxation_time_1e10_W_per_m_K2_s": {"300 K": 4.2, "600 K": 15, "900 K": 24}, "doping_at_that_power_factor_per_cm3": {"300 K": 1e+21, "600 K": 1e+21, "900 K": 1e+21}, "seebeck_coefficient_at_that_power_factor_microvolt_per_K": {"300 K": 33, "600 K": 63, "900 K": 80}, "overlap_of_these_bands_eV": 0.35}, "structure": {"cell": {"a": 4.502}, "sites": [["Sc", "3c", 0, 0.5, 0.5], ["Al", "1a", 0, 0, 0], ["C", "1b", 0.5, 0.5, 0.5]], "relaxed_in": "r²SCAN", "starting_structure": "a calculated one from the Materials Project"}, "ground_state": {"method": "r²SCAN", "program": "dft", "energy_above_hull_meV_per_atom": 0, "magnetic_order": "none"}, "notes_on_the_results": {"notes": ["The bands are r²SCAN's, corrected by a fit to HSE06's own levels at 51 k-points. Near the edges the fit misses a point that is left out of it by about 4 meV, on average.", "The bands have an overlap of 0.35 eV, against an overlap of 0.22 eV in r²SCAN with spin–orbit coupling. A narrow gap or an overlap can change much with the method, and these results with it.", "Within 0.3 eV of their top, the valence bands have maxima at Γ (one valley).", "If the real crystal has a gap, even HSE06 may leave it too narrow or closed, since the structure was relaxed without one, which can move the bonds that set it.", "The undoped crystal's own electrons and holes change the coefficient by 10 μV/K or more up to 10²⁰ per cm³ at 300 K, up to 10²⁰ at 600 K and up to 10²¹ at 900 K, and the second set's often at heavier doping and lower temperature too. Those values, of which some even have their sign reversed, hang on the overlap, and on giving electrons and holes the same relaxation time.", "The undoped values hang on the overlap, and the coefficient above all on the assumption that electrons and holes have the same relaxation time. At 300, 600 and 900 K the two sets disagree even in its sign, so the bands alone don't settle it.", "The highest power factor is sought among the dopings of 10¹⁷ to 10²¹ per cm³ that give the coefficient the carriers' own sign, and leave the Fermi level within 0.5 eV of the overlap. At 300, 600 and 900 K it is still rising at one of those limits. At 300, 600 and 900 K its coefficient is under 100 μV/K in size, so the carriers' own conduction of heat would leave a poor thermoelectric."]}, "run_times": {"this_property": ["r²SCAN+SOC single point with band energies, 4 runs (5 atoms, 9×9×9 k-mesh): from 12 s (bands at 10 k-points) to 14 s (bands at 25 k-points) on 4 vCPUs (AMD EPYC), summing to 52 s.", "r²SCAN+SOC single point with band energies, 3 runs (5 atoms, 9×9×9 k-mesh): from 7 s (bands at 61 k-points) to 8 s (bands at 64 k-points) on 16 vCPUs (AMD EPYC), summing to 23 s.", "Gaussian-process model of a hybrid's correction to the bands, 3 runs: 1 to 2 s each on 4 vCPUs, summing to 4 s.", "HSE06+SOC single point with band energies, 2 runs (5 atoms, 5×5×5 k-mesh, light settings): 6.2 min (bands at 18 k-points) and 8.0 min (bands at 23 k-points) on 16 vCPUs (AMD EPYC).", "BoltzTraP2, band interpolation and Boltzmann transport (5 atoms, 5 bands, 228 irreducible k-points): 10 s on 4 vCPUs (Intel Xeon).", "BoltzTraP2, band interpolation and search for valleys (5 atoms, 5 bands, 228 irreducible k-points): 11 s on 4 vCPUs (Intel Xeon).", "Together these used 4.0 vCPU-hours."]}}